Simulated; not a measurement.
{"formula": "NdPO4", "space_group": "P2_1/c", "property": "relaxed structure and ground state", "method": {"name": "r²SCAN+D3", "program": "our DFT code", "in_general": "The crystal is relaxed with density functional theory in our DFT code, a plane-wave PAW code, using r²SCAN+D3, with spin. That is r²SCAN, a meta-GGA functional, with the D3(BJ) correction for dispersion forces. DFT starts from a learned potential's guess (PET-MAD or PET-OMat) where that lies near the starting structure, and from the starting structure too where the guess goes far. A few collinear magnetic orders are tried wherever a moment survives, and the relaxation keeps the starting symmetry unless such an order lowers it. All this is at 0 K, for perfectly ordered crystals, without zero-point energy, spin–orbit coupling or a Hubbard U. D3 adds an attraction between pairs of atoms, whose strength goes by their elements and their numbers of neighbours. It is used with Becke–Johnson damping and without its three-body term. D4 has one, but its pair terms differ too, since they depend on charges and have other fitted numbers. In the binding between layers, chains or molecules, that difference outweighed the triples in about half of 38 crystals that we compared. For some elements the pairs' strength can change abruptly with the number of neighbours, which put steps of up to 75 meV per atom in the energies of their measured crystals as we scaled the cells. Such steps turned up with Cr, Mn, Fe, Co, Ni, Ge, Mo, Tc, Ru, Pd, In, Sn, W, Re, Tl and Pb, though seldom with some of them.", "caveats": ["Holding 4f in the core leaves false steps in formation energy. Beyond La's own error against measurement, our sesquioxides in plain r²SCAN are bound too weakly by 0.4 eV for each Pr, 0.25 for Nd and 0.1 for Sm, and too strongly by up to 0.1 for Tb to Er and 0.2 for Tm.", "The steps are smaller in alloys. The energy above competing phases mostly cancels these steps. A frozen 4f shell overstates the lanthanides' contraction. In our r²SCAN tests against measured cells, insulators' volumes were typically 2% too large with Pr or Nd and 1 to 2% too small with Dy to Tm, against 0.5% too large with Y, La or Lu.", "Our PAW files hold the 4f electrons of Nd in the core, as those of a trivalent ion, so its 4f moments and levels are left out unless a method treats that shell by name."]}, "notes": ["Nd is calculated as trivalent, with its 4f electrons held in the core, so their moment and levels are left out. Its PAW file is pslibrary's, regenerated by Quantum ESPRESSO 7.5's atomic code with an added f projector that was set by agreement with VASP.", "Holding 4f in the core leaves false steps in formation energy. Beyond La's own error against measurement, our sesquioxides in plain r²SCAN are bound too weakly by 0.4 eV for each Pr, 0.25 for Nd and 0.1 for Sm, and too strongly by up to 0.1 for Tb to Er and 0.2 for Tm. Gd's and Lu's, with 4f in the valence, are 0.15 and 0.2 too weak on that scale. The steps are smaller in alloys. The energy above competing phases mostly cancels these steps. A frozen 4f shell overstates the lanthanides' contraction. In our r²SCAN tests against measured cells, insulators' volumes were typically 2% too large with Pr or Nd and 1 to 2% too small with Dy to Tm, against 0.5% too large with Y, La or Lu."], "structure": {"cell": {"a": 6.395, "b": 6.96, "c": 8.132, "beta": 126.33}, "sites": [["Nd", "4e", 0.1809, 0.1577, 0.2813], ["P", "4e", 0.3106, 0.6627, 0.1971], ["O", "4e", 0.1179, 0.6668, 0.6187], ["O", "4e", 0.193, 0.505, 0.2515], ["O", "4e", 0.3351, 0.6055, 0.0264], ["O", "4e", 0.4111, 0.2128, 0.1242]], "relaxed_in": "r²SCAN+D3", "starting_structure": "a measured one from the Crystallography Open Database", "before_relaxation": {"space_group": "P2_1/c", "cell": {"a": 6.405, "b": 6.95, "c": 8.123, "beta": 126.33}, "sites": [["Nd", "4e", 0.1823, 0.1581, 0.2818], ["P", "4e", 0.309, 0.6626, 0.1963], ["O", "4e", 0.1172, 0.6669, 0.6185], ["O", "4e", 0.1928, 0.5046, 0.2498], ["O", "4e", 0.3326, 0.604, 0.0253], ["O", "4e", 0.4122, 0.2153, 0.1249]]}}, "values": {"volume_Å3_per_atom": 12.15, "density_g_per_cm3": 5.45, "formation_energy_eV_per_atom": -3.299, "band_gap_eV": 6.39, "least_direct_gap_eV": 6.45, "magnetic_order_without_4f_moments": "none"}, "measured": ["Measured at an unlisted temperature: a = 6.405 Å, b = 6.950 Å, c = 8.123 Å and β = 126.33° (Ni et al., American Mineralogist 80, 21, 1995; COD 9001650). The relaxed volume is 0.1% larger. In the measured cell, the relaxed fractional coordinates put every atom within 0.02 Å of its measured place."], "notes_on_the_results": {"notes": ["Relaxed NdPO₄: space group P2_1/c, 24 atoms in the primitive cell, 12.15 Å³ per atom, 5.45 g/cm³", "Neighbours: Nd has 9 O at 2.43 to 2.77 Å [1 more O at 3.18 Å]. P has 4 O (1 at 1.53, 2 at 1.54 and 1 at 1.55 Å). O1 has 1 P at 1.55 Å and 3 Nd (1 at 2.53, 1 at 2.62 and 1 at 2.77 Å). O2 has 1 P at 1.54 Å and 2 Nd at 2.44 and 2.48 Å. O3 has 1 P at 1.54 Å and 2 Nd at 2.44 and 2.53 Å. O4 has 1 P at 1.53 Å and 2 Nd at 2.43 and 2.48 Å.", "Formation energy: −3.299 eV per atom, from double hcp Nd (space group P6_3/mmc), black P (space group Cmce; measured enthalpies start from red P or else from white P, which lies higher) and O₂ molecules.", "Magnetism: no moments survive from a start with parallel spins. Nd's 4f moment is left out, since its 4f electrons are held in the core.", "Band gap (r²SCAN+D3): 6.39 eV, indirect, from the zone-boundary point k = (0.5, 0, 0) to Γ. The least direct gap is 6.45 eV, at Γ. Here k is in the reciprocal axes of the conventional cell."]}, "run_times": {"this_calculation": ["The learned potential PET-OMat, first guess at the structure, which DFT may not use (24 atoms): 10 s on 4 vCPUs (Intel Xeon).", "Our DFT code, r²SCAN+D3 single point (24 atoms, 36 k-points, spin-polarised): 36 s on 4 vCPUs (AMD EPYC).", "Our DFT code, r²SCAN+D3 single point (24 atoms, 144 k-points): 18 s on 16 vCPUs (Intel Xeon).", "Our DFT code, r²SCAN+D3 relaxation (24 atoms, 36 k-points, 7 steps): 32 s on 16 vCPUs (Intel Xeon).", "Our DFT code, r²SCAN+D3 single point with band energies (24 atoms, 36 k-points, bands at 98 k-points): 21 s on 16 vCPUs (Intel Xeon).", "Our DFT code, r²SCAN+D3 single point with band energies (24 atoms, 36 k-points, bands at 10 k-points): 11 s on 4 vCPUs (AMD EPYC).", "s-dftd3, D3 dispersion energies at several volumes (24 atoms): 1 s on 4 vCPUs (AMD EPYC).", "Together these used 23 vCPU-minutes."]}}